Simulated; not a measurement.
{"formula": "KInP2S7", "space_group": "C2", "property": "relaxed structure and formation energy", "method": {"name": "r²SCAN+rVV10", "program": "dft"}, "notes": ["A learned potential took the relaxation's first steps, and DFT finished it. No distortion of lower symmetry was looked for, except any that an order of spins or orbitals brings, so the crystal may be unstable against one.", "The hull is built from a list of measured and predicted phases of these elements, in the same method. Most of those were relaxed by a learned potential and then loosely by DFT, which in a few left the potential's cell as it was.", "A label such as S1 counts that element's sites, in the structure's order.", "The formation energy is relative to bcc K, fcc In, black P (measured enthalpies usually start from red P or else from white P, which lies higher) and orthorhombic S₈.", "Our list of phases has no other structure of this formula, so none was compared.", "The gap in r²SCAN+rVV10 is typically 20 to 30% too narrow, by our tests."], "caution": "Some of these results are doubtful; see the notes after them.", "structure": {"cell": {"a": 8.742, "b": 9.997, "c": 6.258, "beta": 97.93}, "sites": [["K", "2a", 0, 0, 0], ["In", "2b", 0, 0.4073, 0.5], ["P", "4c", 0.1992, 0.7453, 0.5892], ["S", "2b", 0, 0.8699, 0.5], ["S", "4c", 0.1719, 0.368, 0.1992], ["S", "4c", 0.1457, 0.5831, 0.7572], ["S", "4c", 0.1978, 0.2179, 0.6754]], "relaxed_in": "r²SCAN+rVV10", "before_relaxation": {"source": "a calculated one from the Alexandria database", "space_group": "C2", "cell": {"a": 8.906, "b": 10.125, "c": 6.764, "beta": 102.92}, "sites": [["K", "2a", 0, 0, 0], ["In", "2b", 0, 0.5147, 0.5], ["P", "4c", 0.2062, 0.852, 0.5837], ["S", "2b", 0, 0.9717, 0.5], ["S", "4c", 0.1579, 0.4769, 0.2185], ["S", "4c", 0.166, 0.6898, 0.7434], ["S", "4c", 0.2071, 0.3249, 0.6656]]}}, "values": {"formation_energy_eV_per_atom": -0.642, "energy_above_hull_meV_per_atom": 0, "cohesive_energy_eV_per_atom": 3.57, "band_gap_eV": 2.5, "gap_is_direct": true, "least_direct_gap_eV": 2.5, "density_g_per_cm3": 2.7, "volume_Å3_per_atom": 24.62, "magnetic_order": "none", "dimensions_of_bonding": 3, "is_polar": true, "nearest_neighbours_Å": {"P–S": 2.01, "In–S": 2.6, "K–S": 3.36}, "neighbours": {"K": "8 S at 3.36 to 3.58 Å [4 more S at 4.10 to 4.19 Å]", "In": "6 S (4 at 2.60 and 2 at 2.69 Å) [InS₆ octahedron, angles 78 to 106°]", "P": "4 S at 2.01 to 2.15 Å", "S1": "2 P at 2.15 Å (109° apart) and 2 K at 3.39 Å", "S2, S3 and S4": "1 P at 2.01 to 2.03 Å, 1 In at 2.60 to 2.69 Å (P–S–In 84 to 110°) and 1 K at 3.36 to 3.58 Å"}, "lowest_mixture_of_other_formulas": [{"formula": "In4(P2S6)3", "space_group": "P2_1/c", "share_of_atoms": 0.424, "formation_energy_eV_per_atom": -0.495, "structure_is_from": "the Materials Project"}, {"formula": "K2InP2S8", "space_group": "Cc", "share_of_atoms": 0.394, "formation_energy_eV_per_atom": -0.78, "structure_is_by_analogy": true}, {"formula": "K2P2S6", "space_group": "Immm", "share_of_atoms": 0.151, "formation_energy_eV_per_atom": -0.796, "structure_is_from": "the Materials Project"}, {"formula": "S", "share_of_atoms": 0.03}], "energy_above_that_mixture_meV_per_atom": -4}, "measured": ["Measured at an unlisted temperature: a = 8.751 Å, b = 9.969 Å, c = 6.315 Å and β = 98.91° (Kopnin et al., Materials Research Bulletin 35, 1401, 2000; COD 1526726). The relaxed volume is 0.5% smaller. In the measured cell, the relaxed fractional coordinates put every atom within 0.08 Å of its measured place.", "The measured optical gap is 2.4 ± 0.1 eV, at room temperature, by diffuse reflectance, on a powder, taken here to be of the form with space group C2 (Cropek et al., Crystals, 2022).", "Measured on KInP2S7 (phase not stated): density 2.686 g/cm³ (single crystal, calculated from X-ray cell).", "Measured: volume 24.74 Å³/atom (diffraction)."], "notes_on_the_results": {"notes": ["The crystal's relaxation moved far from the starting structure.", "Through its 6 S, In shares edges with 2 P, and corners with 2 P. Through its 4 S, P shares an edge with 1 In, and corners with 1 In and 1 P (P–S–P 109°). That count leaves out K.", "No moments survive from a start with parallel spins.", "The band gap is direct, at Γ. The conduction bands are as low at a point near k = (0.17, 0, −0.2), to within 0.01 eV. Here k is in the reciprocal axes of the conventional cell."], "on_the_method": {"known_error": "On compounds with a large volume per atom in our tests, it missed measured formation enthalpies by 0.06 eV per atom and volumes by 1.7% on average. Its competing phases and elements may have used any of our builds. Put on one zero, their energies agreed within 0.13 meV per atom in nine of ten, but about one magnetic run in fifty ended in another state."}}, "run_times": {"relaxation_and_ground_state": ["The learned potential PET-MAD, first guess at the structure, which DFT may not use (11 atoms): 13 s on 4 vCPUs (AMD EPYC).", "r²SCAN+rVV10 single point (11 atoms, 36 k-points, spin-polarised): 22 s on 4 vCPUs (Intel Xeon).", "r²SCAN+rVV10 single point (11 atoms, 150 k-points): 12 s on 16 vCPUs (Intel Xeon).", "r²SCAN+rVV10 relaxation, 2 runs (11 atoms, 36 k-points): 9 s (2 steps) and 26 s (12 steps) on 16 vCPUs (Intel Xeon).", "r²SCAN+rVV10 single point with band energies (11 atoms, 36 k-points, bands at 101 k-points): 18 s on 16 vCPUs (Intel Xeon).", "r²SCAN+rVV10 single point with band energies (11 atoms, 36 k-points, bands at 27 k-points): 23 s on 4 vCPUs (Intel Xeon).", "Together these used 21 vCPU-minutes."]}}